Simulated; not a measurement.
{"formula": "Ho5Au2Sb", "space_group": "I4/mcm", "property": "relaxed structure and formation energy", "method": {"name": "r²SCAN", "program": "our DFT code", "known_error": "On compounds of trivalent lanthanides with 4f in the core in our tests, it missed measured volumes by 1.5% and five formation enthalpies by 0.1 eV per atom on average. Its competing phases and elements may have used any of our builds. Put on one zero, their energies agreed within 0.13 meV per atom in nine of ten, but about one magnetic run in fifty ended in another state."}, "notes": ["A learned potential took the relaxation's first steps, and DFT finished it. No distortion of lower symmetry was looked for, except any that an order of spins or orbitals brings, so the crystal may be unstable against one.", "The values with spin–orbit coupling rest on a further run, with no atom moved. All the others leave it out. The coupling's change in the states at the Fermi level is from a coarse mesh of k-points, which in our tests left it up to 0.06 per eV per atom off.", "The hull is built from a list of measured and predicted phases of these elements, in the same method. Most of those were relaxed by a learned potential and then loosely by DFT, which in a few left the potential's cell as it was.", "The states at the Fermi level are averaged over about 0.1 eV.", "A label such as Ho1 counts that element's sites, in the structure's order.", "Our list of phases has no other structure of this formula, so none was compared.", "Ho is calculated as trivalent, with its 4f electrons held in the core, so their moment and levels are left out. Its PAW file is pslibrary's, regenerated with an added f projector that was set by agreement with VASP.", "Its values with spin–orbit coupling are our DFT code's without it, plus the changes that VASP finds in r²SCAN, since our DFT code can't add it with our PAW files that hold 4f electrons in the core."], "structure": {"cell": {"a": 8.001, "c": 12.876}, "sites": [["Ho", "4c", 0, 0, 0], ["Ho", "16l", 0.1553, 0.6553, 0.142], ["Au", "8h", 0.3627, 0.8627, 0], ["Sb", "4a", 0, 0, 0.25]], "relaxed_in": "r²SCAN", "before_relaxation": {"source": "a calculated one from the Materials Project", "space_group": "I4/mcm", "cell": {"a": 8.086, "c": 12.93}, "sites": [["Ho", "4c", 0, 0, 0], ["Ho", "16l", 0.1568, 0.6568, 0.1422], ["Au", "8h", 0.3635, 0.8635, 0], ["Sb", "4a", 0, 0, 0.25]]}}, "values": {"formation_energy_eV_per_atom": -0.879, "energy_above_hull_meV_per_atom": 10, "band_gap_eV": 0.0, "states_at_fermi_level_per_eV_per_atom": 0.75, "unenhanced_sommerfeld_coefficient_mJ_per_K2_per_mol_of_atoms": 1.76, "density_g_per_cm3": 10.8, "volume_Å3_per_atom": 25.76, "magnetic_order_without_4f_moments": "none", "formation_energy_with_spin_orbit_eV_per_atom": -0.884, "band_gap_with_spin_orbit_eV": 0.0, "states_at_fermi_level_with_spin_orbit_per_eV_per_atom": 0.78, "dimensions_of_bonding": 3, "is_polar": false, "nearest_neighbours_Å": {"Ho–Au": 2.97, "Ho–Sb": 3.22}, "neighbours": {"Ho1": "4 Au at 3.10 Å, 2 Sb at 3.22 Å and 8 Ho at 3.53 Å", "Ho2": "3 Au at 2.97 Å, 2 Sb at 3.33 Å and 7 Ho at 3.51 to 3.73 Å", "Au": "8 Ho (6 at 2.97 and 2 at 3.10 Å) and 1 Au at 3.11 Å", "Sb": "10 Ho (2 at 3.22 and 8 at 3.33 Å)"}, "lowest_mixture_of_other_formulas": [{"formula": "Ho2Au", "space_group": "Pnma", "share_of_atoms": 0.75, "formation_energy_eV_per_atom": -0.733, "structure_is_from": "the Materials Project"}, {"formula": "HoSb", "space_group": "Fm-3m", "share_of_atoms": 0.25, "formation_energy_eV_per_atom": -1.355, "structure_is_from": "the Materials Project"}], "energy_above_that_mixture_meV_per_atom": 10}, "notes_on_the_results": {"notes": ["The formation energy is relative to hcp Ho (with weak ferromagnetic 5d moments in r²SCAN; another order or stacking of that metal may lie slightly lower), fcc Au and rhombohedral Sb.", "The relaxed crystal is itself among the listed phases, one from the Materials Project, and the Materials Project or the COD lists a sample in its space group.", "Formation energies here have false steps from one lanthanide to the next. The energy above the hull mostly cancels these steps. These calculations overstate the lanthanides' contraction.", "No lower state came from starting with parallel or opposed spins.", "In r²SCAN the crystal came out without moments, but a metal with much Ho can have a lower state with weak 5d moments, as the element has. Its formation energy, and any height above the hull, would then be slightly too high."]}, "run_times": {"relaxation_and_ground_state": ["Our DFT code, r²SCAN single point, 9 runs (16 atoms): from 16 s (75 k-points, light settings) to 49 s (6×6×6 k-mesh) on 4 vCPUs (AMD EPYC), summing to 4.8 min.", "Our DFT code, r²SCAN single point, 8 runs (spin-polarised, light settings): from 15 s (16 atoms, 75 k-points) to 50 s (32 atoms, 64 k-points) on 16 vCPUs (AMD EPYC), summing to 3.2 min.", "Our DFT code, r²SCAN relaxation (16 atoms, 5×5×5 k-mesh, 3 steps): 14 s on 16 vCPUs (AMD EPYC).", "Our DFT code, r²SCAN single point with band energies (16 atoms, 5×5×5 k-mesh, bands at 59 k-points): 18 s on 16 vCPUs (AMD EPYC)."]}}